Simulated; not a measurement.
{"formula": "Ce2Np2S7", "space_group": "Imm2", "property": "plasma frequency and Fermi velocity", "method": {"name": "r²SCAN", "program": "The DFT code and BoltzTraP2 26.3.1", "known_error": "In our tests on 28 metals, its plasma frequencies missed the measured ones by 13% in the median and were mostly too high, most of all in the magnets Fe and FeSn, at 1.7 and 2.6 times the measured."}, "notes": ["BoltzTraP2 interpolated the bands from 614 irreducible k-points. The sums over the Fermi surface are at 300 K, without spin–orbit coupling, averaged over magnetic domains. The plasma frequency is Drude's, unscreened. All electrons are taken to have one mean free path λ, which isn't calculated. Correlations that make electrons heavier are left out.", "In reality an actinide's 5f bands are much changed by spin–orbit coupling and by correlation, which are left out, so these figures are only a rough guide wherever those bands reach the Fermi level.", "These are the figures of the magnetic order that is given, and can change much with that order.", "Where Ce's 4f states lie at the Fermi level, their correlation can make the real velocity and plasma frequency far lower.", "The remaining notes are on the crystal's structure and ground state.", "r²SCAN leaves the 4f electron of trivalent Ce at the Fermi level, which can make an insulator a metal. A partly filled 4f shell has several states in r²SCAN, and a calculation can end in one that is up to 0.1 eV per atom above the lowest.", "A partly filled 5f shell has several states in r²SCAN, and a calculation can end in one that is up to 0.1 eV per atom above the lowest, with another gap and another ranking of the magnetic orders.", "The ground state's moments on neptunium are the spins alone, without the orbital moments that spin–orbit coupling brings. The real moments on neptunium, and their order, may be quite different, or they may vanish.", "r²SCAN puts the filled 5f levels of neptunium too high and the empty ones too low, which can close a gap, and then makes its magnetic order unreliable.", "r²SCAN can give a metal moments that are too large, or that the real one lacks, and can choose the wrong order."], "caution": "The crystal's structure or ground state is in some doubt; see the notes after the results.", "structure": {"cell": {"a": 4.063, "b": 14.102, "c": 8.636}, "sites": [["Ce", "4d", 0, 0.2428, 0], ["Np", "2a", 0, 0, 0.2518], ["Np", "2b", 0, 0.5, 0.2114], ["S", "2a", 0, 0, 0.9339], ["S", "4d", 0, 0.1075, 0.5302], ["S", "4d", 0, 0.316, 0.3068], ["S", "4d", 0, 0.369, 0.7047]], "relaxed_in": "r²SCAN", "starting_structure": "a calculated one from the Alexandria database"}, "values": {"plasma_frequency_eV": 0.55, "rms_fermi_velocity_1e5_m_per_s": 0.54, "resistivity_times_mean_free_path_1e-16_ohm_m2": 103, "lowest_plasma_frequency_eV": 0.43, "highest_plasma_frequency_eV": 0.69, "resistivity_times_mean_free_path_along_best_axis_1e-16_ohm_m2": 68.4, "resistivity_times_mean_free_path_along_worst_axis_1e-16_ohm_m2": 163, "spin_polarisation_of_current_percent": 100}, "ground_state": {"method": "r²SCAN", "program": "dft", "energy_above_hull_meV_per_atom": 42, "magnetic_order": "ferromagnetic", "kind_of_order_is_decided_in_this_method": false}, "notes_on_the_results": {"notes": ["The plasma frequency is 0.69 eV along b, 0.49 along a and 0.43 along c, with a root mean square of 0.55.", "The resistivity times λ is 68.4 × 10⁻¹⁶ Ω m² along b, 118 along a and 163 along c, with a harmonic mean of 103.", "The mean plasma frequency is 0.55 eV for the majority spin and 0.00 eV for the minority spin, which add in squares. In these sums the two spins have 0.87 and 0.00 states per eV and atom. With one relaxation time, the current's spin polarisation is 100%, in favour of the majority spin.", "The remaining notes are on the crystal's structure and ground state.", "The magnetic order is undecided, since the lowest states are too close to rank with confidence.", "Relaxing the crystal in its magnetic order failed or led to another order, so its structure is not its own minimum.", "A distortion to a lower symmetry strains the crystal by up to 0.3% and shifts atoms by up to 0.03 Å, which is averaged out in the structure that is given."]}, "run_times": {"this_property": ["r²SCAN single point with band energies, 5 runs (11 atoms, 360 k-points, spin-polarised): from 6.4 min (bands at 614 k-points) to 14 min (bands at 320 k-points) on 16 vCPUs, summing to 53 min.", "BoltzTraP2, band interpolation and Boltzmann transport, 3 runs (11 atoms, 7 bands): from 3 s (85 irreducible k-points) to 4 s (614 irreducible k-points) on 4 vCPUs (AMD EPYC), summing to 10 s.", "Together these used 14 vCPU-hours."]}}